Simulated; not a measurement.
{"title": "SiH₄(g) + H* → SiH₃* + H₂(g), at a surface N adatom on H-covered AlN(0001)-2×2 with N adatoms", "sort": "exchange with a surface group", "process": "epitaxy on AlN from the vapour, or its doping, pretreatment or contamination", "equation": "SiH₄(g) + H* → SiH₃* + H₂(g)", "surface": "H-covered AlN(0001)-2×2 with N adatoms: the face that ends in Al, with one adatom over a hollow and one rest atom in each 2×2 unit. Each dangling bond bears H. The site is a surface N atom. In the equation, * marks a group on the surface.", "molecules": ["silane"], "series": [{"series": "exchange with a surface group, as the crystal changes (reaction: SiH₄(g) + H* → SiH₃* + H₂(g); face: (0001)-2×2 with N adatoms; cover of the other sites: H; at a surface N adatom)", "what_changes": "the crystal", "here": "AlN"}, {"series": "exchange with a surface group, as the reaction changes (crystal: AlN; face: (0001)-2×2 with N adatoms; cover of the other sites: H; at a surface N adatom)", "what_changes": "the reaction", "here": "SiH₄(g) + H* → SiH₃* + H₂(g)"}, {"series": "exchange with a surface group, as the face changes (reaction: SiH₄(g) + H* → SiH₃* + H₂(g); crystal: AlN; cover of the other sites: H)", "what_changes": "the face", "here": "(0001)-2×2 with N adatoms, at a surface N adatom"}], "method": {"slab": "The slab has 8 atomic layers, and was built at the bulk's r²SCAN+rVV10 lattice constants. Its lowest two layers are held, as is the underside's ending of H on three dangling bonds in four and BF₃ on the fourth. The top's reconstruction and cover were chosen, and weren't tested against others. For this record DFT relaxed all but the 45 held atoms of the slab's 126 (Al₄₈B₃N₅₁H₁₅F₉), in a periodic cell of 10.75 by 10.75 Å at 120° (1.00 nm²) that is 27.5 Å high.", "dft": "Plane-wave PAW DFT in our DFT code, with a cutoff of 570 eV (around which the plane waves fade out), a 2×2 mesh of k-points shifted from Γ by 0.5 and 0.5 of a step, Gaussian smearing of 0.02 eV and a dipole correction. Each gas is one molecule in a box, at the same cutoff. Structures were converged on r²SCAN+rVV10's own forces, to 0.03 eV/Å unless a doubt says otherwise, by our optimiser, in which a learned potential only chooses the next point. Each energy is then a single point with a search for lower electronic states, magnetic ones included. The values in HSE06-D3(BJ), rev-vdW-DF2, RPBE and ωB97M-V are such single points on r²SCAN+rVV10's structures, and not those methods' own minima or saddles. RPBE has no dispersion term, so can put a state that dispersion binds, as it does a large adsorbed molecule, far too high.", "search": "Paths were searched with the potential PET-MAD (PET-MAD-S 1.6, learned from r²SCAN without spin), with D3(BJ) added. From 2 choices of reacting atoms it relaxed 109 poses with the bonds half made, tried to climb from 18 of them to saddles, and drove the bonds from 10 other starts, and found 4 paths, repeats included. The choices were of these sorts: the molecule's H atom bonds to the surface group's H atom, and the rest of the molecule stays on the surface; the molecule's Si atom gives one of its own H atoms to the leaving group, and takes the surface's. 2 of the lowest paths were then tried in DFT. The record gives one that runs downhill from the gas if there is one, and otherwise the lowest, preferring those without side reactions. Each saddle has a negative curvature in DFT, and was followed down on both sides. A lower path, or another reaction altogether, may exist. Any barrier between the gas and the path's start wasn't searched for in DFT.", "zero_point_terms": "They are harmonic, from the vibrations of 11 atoms at and around the reacting bonds, with all the others held. Each is for r²SCAN+rVV10's own states, and needn't suit a method whose value is between others.", "warnings": "The optimiser's points go through the program's interface for dynamics, which can warn of a trajectory's energy whenever the search jumps to an unrelated structure. A real change of electronic state at a given structure shows against its single point, and is then listed as a doubt."}, "known_errors": ["This sort of step hasn't been checked against measurements. Where 17 of our saddles' energies from the gas were set against experiments, mostly for small molecules on silicon and metals, r²SCAN+rVV10 was off by 0.38 eV on average (70% of their mean size), and too low in 16. On the same structures the error was 0.30 eV (55%) in rev-vdW-DF2, 0.28 eV (51%) in RPBE.", "In 94 random steps of this kind, a second search with two to four times the tries found a path more than 0.1 eV lower, or one with no barrier, in 6, where barriers averaged 1.0 eV. Six slower ones hadn't ended, and neither search can find a mechanism that wasn't among its routes.", "On our structures, mostly of non-metals, VASP's single points repeated 133 of r²SCAN+rVV10's barriers to 0.008 eV on average (1% of their mean size), and 159 reaction energies to 0.012 eV (1%). A finer k-mesh moved such values by under 0.01 eV on average (under 1%), and by 0.17 eV at most.", "Energies are electronic ones, extrapolated to no smearing, with no zero-point, thermal or entropy terms and no spin–orbit coupling. They hold for this slab and coverage, and the slab's size wasn't varied for this case."], "doubts": ["Some of these results are doubtful; see the notes after them."], "reacting_bonds": {"site_and_mechanism": "the molecule's H atom bonds to the surface group's H atom, and the rest of the molecule stays on the surface", "bonds_to_form": ["H128–H125"], "bonds_to_break": ["Si127–H128", "N119–H125"], "pairs_that_the_search_drew_together": ["Si127–N119"]}, "outcome": "One saddle was found on the path.", "values": [{"quantity": "barrier", "definition": "The energy of the saddle less that of the path's start.", "eV": null, "withheld_because": ["On this path the gas takes a second H from the surface and ends as whole SiH₄, so its net reaction is 2 H* → H₂, and not the equation's."]}, {"quantity": "saddle's energy from the gas", "definition": "The energy of the saddle less that of the reactants apart. It's negative where the saddle lies below the gas's level.", "eV": null, "withheld_because": ["On this path the gas takes a second H from the surface and ends as whole SiH₄, so its net reaction is 2 H* → H₂, and not the equation's."]}, {"quantity": "reverse barrier", "definition": "The energy of the saddle less that of the path's end.", "eV": null, "withheld_because": ["On this path the gas takes a second H from the surface and ends as whole SiH₄, so its net reaction is 2 H* → H₂, and not the equation's."]}, {"quantity": "largest rise", "definition": "Each method's own largest rise from one state to a later one, between the reactants and the products, among the states that it calculated. In r²SCAN+rVV10 it's from the path's start to the saddle.", "eV": null, "withheld_because": ["On this path the gas takes a second H from the surface and ends as whole SiH₄, so its net reaction is 2 H* → H₂, and not the equation's."]}, {"quantity": "adsorption energy", "definition": "The energy of the path's start less that of the reactants apart. It's negative where the gas binds, before it reacts. Only places near the reacting sites were searched.", "eV": {"r²SCAN+rVV10": -0.25, "HSE06-D3(BJ)": -0.35, "rev-vdW-DF2": -0.23, "RPBE": 0.11, "ωB97M-V": -0.3}, "agreement": "The slab's 4 methods with dispersion agree on the sign, and span 0.12 eV, or 48% of r²SCAN+rVV10's value. RPBE, without dispersion, has the opposite sign to r²SCAN+rVV10.", "zero_point_term_to_add_eV": {"r²SCAN+rVV10": 0.04}}, {"quantity": "reaction energy, with further reactions"}, {"quantity": "reaction energy to the lowest product found"}, {"quantity": "reaction energy before anything leaves"}, {"quantity": "desorption energy of what leaves, with further reactions"}], "notes": ["No rate is given, since the barrier or the vibrations that were calculated don't support one."], "states": {"about": "All of these are r²SCAN+rVV10's, unless a key names another method. An atom's number is its place in the cell, and a bonded neighbour is any atom within about 1.3 times the sum of the covalent radii, which at a saddle can be a mere contact. Energies count from the surface before the step, with any arriving gas far away. An imaginary wavenumber is from DFT's curvature along a direction that the optimiser's model gave, so its size is a lower limit. Stiff vibrations are the harmonic ones above 1300 cm⁻¹, of the atoms around the reacting bonds alone. A slab's gap and edges are those of the whole thin slab at its k-points, surface states and underside included, so they aren't the material's own. Those points omit Γ, so they can overstate even the slab's gap, and serve only to compare states. Where a molecule has no bound empty level, its LUMO is a state of its box. The dipole is the whole cell's, and is positive where its positive end is on top.", "in_order": [{"state": "the surface before the step", "is": "a minimum", "lengths_Å": {"N119–H125": 1.01}, "stiff_vibrations_per_cm": [1712, 3555], "bonded_neighbours_Å": {"N119": "H125 1.01, Al10 1.99, Al7 2.00, Al6 2.00", "H125": "N119 1.01"}, "bader_charges_e": {"N119": -1.99, "H125": 0.37}, "gap_eV": {"r²SCAN+rVV10": 4.36, "HSE06-D3(BJ)": 5.11}, "band_edges_from_the_vacuum_eV": {"r²SCAN+rVV10": {"highest_filled": -6.33, "lowest_empty": -1.97}, "HSE06-D3(BJ)": {"highest_filled": -6.86, "lowest_empty": -1.75}}, "dipole_e_Å": 1.11}, {"state": "the arriving gas", "is": "a molecule of SiH₄", "lengths_Å": {"Si127–H128": 1.48}, "stiff_vibrations_per_cm": [2237, 2242, 2242, 2243], "bonded_neighbours_Å": {"Si127": "H130 1.48, H129 1.48, H128 1.48, H131 1.48", "H128": "Si127 1.48"}, "bader_charges_e": {"Si127": 2.77, "H128": -0.69}, "homo_lumo_gap_eV": {"r²SCAN+rVV10": 8.8, "HSE06-D3(BJ)": 9.0}}, {"state": "the path's start", "is": "a minimum", "energy_eV": -0.25, "lengths_Å": {"H128–H125": 4.21, "Si127–H128": 1.48, "N119–H125": 1.01, "Si127–N119": 4.0}, "stiff_vibrations_per_cm": [1715, 2193, 2221, 2248, 2255, 3556], "bonded_neighbours_Å": {"N119": "H125 1.01, Al10 1.99, Al6 2.00, Al7 2.00", "H125": "N119 1.01", "Si127": "H129 1.48, H131 1.48, H128 1.48, H130 1.49", "H128": "Si127 1.48"}, "bader_charges_e": {"N119": -1.99, "H125": 0.37, "Si127": 2.77, "H128": -0.69, "sum over the atoms from the gas": -0.02}, "gap_eV": {"r²SCAN+rVV10": 4.37, "HSE06-D3(BJ)": 5.12}, "dipole_e_Å": 1.14}, {"state": "the saddle", "is": "a saddle", "energy_eV": 2.41, "lengths_Å": {"H128–H125": 0.8, "Si127–H128": 2.27, "N119–H125": 1.88, "Si127–N119": 3.18}, "angles_deg": {"Si127–H128–H125": 89, "N119–H125–H128": 167}, "imaginary_wavenumber_per_cm": 362, "stiff_vibrations_per_cm": [1916, 2223, 2249, 2273, 3372], "bonded_neighbours_Å": {"N119": "Al10 1.90, Al6 1.91, Al7 1.91", "H125": "H128 0.80", "Si127": "H131 1.47, H130 1.47, H129 1.48, H126 1.56, Al3 3.04", "H128": "H125 0.80"}, "bader_charges_e": {"N119": -2.26, "H125": 0.18, "Si127": 2.75, "H128": -0.23}, "gap_eV": {"r²SCAN+rVV10": 2.71, "HSE06-D3(BJ)": 3.43}, "dipole_e_Å": 1.07, "other_bonds_since_the_reactants": "Al3–Si127 and H126–Si127 formed"}, {"state": "the path's end", "is": "a minimum", "energy_eV": 2.27, "lengths_Å": {"H128–H125": 0.75, "Si127–H128": 3.6, "N119–H125": 2.54, "Si127–N119": 3.44}, "stiff_vibrations_per_cm": [2116, 2223, 2280, 2301, 4260], "bonded_neighbours_Å": {"N119": "Al7 1.88, Al6 1.88, Al10 1.90", "H125": "H128 0.75", "Si127": "H130 1.47, H131 1.47, H129 1.48, H126 1.52", "H128": "H125 0.75"}, "bader_charges_e": {"N119": -2.31, "H125": 0.06, "Si127": 2.76, "H128": -0.08}, "gap_eV": {"r²SCAN+rVV10": 2.59, "HSE06-D3(BJ)": 3.36}, "dipole_e_Å": 1.06, "other_bonds_since_the_reactants": "H126–Si127 formed, and Al3–H126 parted"}, {"state": "the surface after the step", "is": "a minimum", "lengths_Å": {"Si127–N119": 3.38}, "stiff_vibrations_per_cm": [2116, 2217, 2278, 2299], "bonded_neighbours_Å": {"N119": "Al6 1.88, Al7 1.88, Al10 1.90", "Si127": "H130 1.47, H131 1.47, H129 1.49, H126 1.52"}, "bader_charges_e": {"N119": -2.32, "Si127": 2.76}, "gap_eV": {"r²SCAN+rVV10": 2.55, "HSE06-D3(BJ)": 3.31}, "band_edges_from_the_vacuum_eV": {"r²SCAN+rVV10": {"highest_filled": -4.6, "lowest_empty": -2.05}, "HSE06-D3(BJ)": {"highest_filled": -5.14, "lowest_empty": -1.83}}, "dipole_e_Å": 1.1, "other_bonds_since_the_reactants": "H126–Si127 formed, and Al3–H126 parted"}, {"state": "the leaving gas", "is": "a molecule of H₂", "lengths_Å": {"H128–H125": 0.74}, "stiff_vibrations_per_cm": [4430], "bonded_neighbours_Å": {"H125": "H128 0.74", "H128": "H125 0.74"}, "bader_charges_e": {"H125": 0.0, "H128": 0.0}, "homo_lumo_gap_eV": {"r²SCAN+rVV10": 10.91, "HSE06-D3(BJ)": 11.49}}]}, "structures": {"about": "Positions in Å of the reacting groups and the atoms that hold them, with the vacuum along +z. The slab is periodic in its plane, so two bonded atoms may be printed a cell apart. The minima and saddles are r²SCAN+rVV10's.", "the path's start": "Al3 0.90 1.54 16.01; Al6 3.49 3.27 16.15; Al7 1.08 4.66 16.15; Al10 3.49 6.05 16.15; N119 2.69 4.66 17.33; H125 2.69 4.66 18.35; H126 0.92 1.51 17.64; Si127 -0.07 3.20 19.83; H128 -0.59 4.08 20.91; H129 -0.70 1.87 19.93; H130 -0.43 3.83 18.53; H131 1.40 3.11 19.94", "the saddle": "Al3 0.88 1.52 15.75; Al6 3.48 3.33 16.21; Al7 1.14 4.68 16.21; Al10 3.46 6.00 16.22; N119 2.69 4.65 17.32; H125 2.43 4.21 19.13; H126 0.69 1.19 17.62; Si127 1.25 2.17 18.69; H128 2.23 3.88 19.83; H129 0.84 1.47 19.93; H130 0.43 3.35 18.38; H131 2.69 2.05 18.39", "the path's end": "Al3 0.90 1.55 15.68; Al6 3.48 3.33 16.21; Al7 1.14 4.67 16.21; Al10 3.45 5.98 16.24; N119 2.66 4.62 17.31; H125 2.81 4.85 19.84; H126 0.88 1.52 17.65; Si127 1.18 2.04 19.05; H128 2.81 4.85 20.59; H129 0.57 0.98 19.90; H130 0.48 3.32 19.19; H131 2.64 2.07 19.19"}, "notes_on_the_results": {"doubts": ["By the surface after the step, H126–Si127 formed too. The equation doesn't show that, and the energies include it."]}, "run_times": ["relaxations with the learned potential PET-MAD and D3(BJ) (126 atoms): 55 s on 8 vCPUs (AMD EPYC).", "search for the step's paths with the learned potential PET-MAD and D3(BJ) (131 atoms): 5,799 s on 16 vCPUs (AMD EPYC).", "r²SCAN+rVV10 relaxation in our DFT code, with the learned potential PET-MAD choosing the steps, 7 runs (126 to 131 atoms): 48 to 350 s each on 16 vCPUs (AMD EPYC, AMD EPYC 9755, Intel Xeon).", "r²SCAN+rVV10 single point in our DFT code, with a search for lower electronic states, 10 runs (126 to 131 atoms): 76 to 311 s each on 16 vCPUs (AMD EPYC, Intel Xeon).", "r²SCAN+rVV10 relaxation of a molecule in our DFT code, with the learned potential PET-MAD choosing the steps, 2 runs (2 to 5 atoms): 28 to 144 s each on 8 vCPUs (AMD EPYC, Intel Xeon).", "r²SCAN+rVV10 single point of a molecule in our DFT code, with a search for lower electronic states, 2 runs (2 to 5 atoms): 20 to 51 s each on 8 vCPUs (AMD EPYC, Intel Xeon).", "r²SCAN+rVV10 search for saddles and their ends in our DFT code, with the learned potential PET-MAD choosing the steps (131 atoms): 1,340 s on 16 vCPUs (AMD EPYC 9755).", "search for the lowest product with the learned potential PET-MAD and D3(BJ) (131 atoms): 249 s on 16 vCPUs (Intel Xeon).", "rev-vdW-DF2 single point in our DFT code, with a search for lower electronic states, 2 runs (126 to 129 atoms): 93 to 152 s each on 16 vCPUs (AMD EPYC, Intel Xeon).", "RPBE single point in our DFT code, with a search for lower electronic states, 2 runs (126 to 129 atoms): 48 to 123 s each on 16 vCPUs (AMD EPYC, Intel Xeon).", "HSE06-D3(BJ) single point in our DFT code, with a search for lower electronic states (129 atoms): 20 s on one H100.", "ωB97M-V single point in our DFT code, with a search for lower electronic states (129 atoms): 61 s on one H100.", "rev-vdW-DF2 single point of a molecule in our DFT code, with a search for lower electronic states, 2 runs (2 to 5 atoms): 18 to 47 s each on 8 vCPUs (AMD EPYC, Intel Xeon).", "RPBE single point of a molecule in our DFT code, with a search for lower electronic states, 2 runs (2 to 5 atoms): 10 to 23 s each on 8 vCPUs (AMD EPYC, Intel Xeon).", "HSE06-D3(BJ) single point of a molecule in our DFT code, with a search for lower electronic states, 2 runs (2 to 5 atoms): 21 to 32 s each on 8 vCPUs (AMD EPYC, Intel Xeon).", "ωB97M-V single point of a molecule in our DFT code, with a search for lower electronic states, 2 runs (2 to 5 atoms): 58 to 97 s each on 8 vCPUs (AMD EPYC, Intel Xeon).", "HSE06-D3(BJ) single point in our DFT code, with a search for lower electronic states (126 atoms): 700 s on 16 vCPUs (Intel Xeon).", "ωB97M-V single point in our DFT code, with a search for lower electronic states (126 atoms): 2,924 s on 16 vCPUs (Intel Xeon).", "rev-vdW-DF2 single points on 4 structures in our DFT code, with a search for lower electronic states (131 atoms): 338 s on 16 vCPUs (AMD EPYC).", "RPBE single points on 4 structures in our DFT code, with a search for lower electronic states (131 atoms): 209 s on 16 vCPUs (AMD EPYC).", "HSE06-D3(BJ) single points on 4 structures in our DFT code, with a search for lower electronic states (131 atoms): 2,209 s on 16 vCPUs (AMD EPYC).", "ωB97M-V single points on 4 structures in our DFT code, with a search for lower electronic states (131 atoms): 11,657 s on 16 vCPUs (Intel Xeon).", "r²SCAN+rVV10 force constants by finite differences in our DFT code, 5 runs (126 to 131 atoms): 612 to 925 s each on 16 vCPUs (AMD EPYC, Intel Xeon).", "r²SCAN+rVV10 force constants by finite differences in our DFT code, 2 runs (2 to 5 atoms): 80 to 100 s each on 8 vCPUs (AMD EPYC, Intel Xeon)."]}